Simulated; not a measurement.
{"formula": "OsSe2", "space_group": "Pa-3", "property": "relaxed structure and ground state", "method": {"name": "vdW-DF-cx", "program": "VASP 6.6.1", "in_general": "The crystal is relaxed with density functional theory in VASP, a plane-wave PAW code, using vdW-DF-cx, a nonlocal van der Waals functional, with spin. DFT starts from a learned potential's guess (PET-MAD or PET-OMat) where that lies near the starting structure, and from the starting structure too where the guess goes far. A few collinear magnetic orders are tried wherever a moment survives, and the relaxation keeps the starting symmetry unless such an order lowers it. All this is at 0 K, for perfectly ordered crystals, without zero-point energy, spin–orbit coupling or a Hubbard U. VASP gives the energies, forces and stresses, and our own optimiser moves the atoms and the cell, with the stress corrected for the finite cutoff."}, "values": {"volume_Å3_per_atom": 17.68, "density_g_per_cm3": 10.9, "formation_energy_eV_per_atom": -0.206, "band_gap_eV": 0.0, "magnetic_order": "none"}, "structure": {"cell": {"a": 5.964}, "sites": [["Os", "4a", 0, 0, 0], ["Se", "8c", 0.3771, 0.3771, 0.3771]], "relaxed_in": "vdW-DF-cx", "starting_structure": "a measured one from the Crystallography Open Database", "before_relaxation": {"space_group": "Pa-3", "cell": {"a": 5.946}, "sites": [["Os", "4a", 0, 0, 0], ["Se", "8c", 0.382, 0.382, 0.382]]}}, "measured": ["Measured at an unlisted temperature: a = 5.946 Å (Stassen and Heyding, Canadian Journal of Chemistry, 1968; COD 9012407). The relaxed volume is 0.9% larger. In the measured cell, the relaxed fractional coordinates put every atom within 0.05 Å of its measured place. One Se atom's nearest Se in the measured crystal lies at 2.43 Å, and in the relaxed one those two lie 2.54 Å apart. Either the calculation or the measurement may be at fault, since published coordinates are often much less sure than the cell."], "notes_on_the_results": {"notes": ["Relaxed OsSe₂: space group Pa-3, 12 atoms in the primitive cell, 17.68 Å³ per atom, 10.90 g/cm³", "Neighbours: Os has 6 Se at 2.48 Å [OsSe₆ octahedron, angles 85 to 95°]. Se has 3 Os at 2.48 Å and 1 Se at 2.54 Å.", "Formation energy: −0.206 eV per atom, from hcp Os (space group P6_3/mmc) and trigonal Se (space group P3_121).", "Magnetism: no moments. No lower state came from starting with parallel spins.", "Band gap (vdW-DF-cx): none, as the valence and conduction bands overlap, by at least 0.28 eV. The density of states at the Fermi level, averaged over about 0.1 eV, is 0.05 per eV per atom."]}, "run_times": {"this_calculation": ["VASP, vdW-DF-cx single point, 4 runs (12 atoms): from 22 s (3×3×3 k-mesh, spin-polarised, light settings) to 43 s (250 k-points) on 16 vCPUs, summing to 2.4 min.", "The learned potential PET-OMat, finite-difference Hessian to precondition DFT's relaxation (12 atoms): 14 s on 4 vCPUs (AMD EPYC).", "VASP, vdW-DF-cx relaxation (12 atoms, 5×5×5 k-mesh, 3 steps): 1.9 min on 16 vCPUs (AMD EPYC).", "VASP, vdW-DF-cx single point with band energies (12 atoms, 250 k-points, bands at 130 k-points): 2.2 min on 16 vCPUs (Intel Xeon).", "Together these used 1.7 vCPU-hours."]}}